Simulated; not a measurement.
{"material": "amorphous SiO₂/largely crystalline HfO₂ with an oxide layer of 75% Y and 25% Sr", "family": "dipole layers between amorphous silica and largely crystalline hafnia", "design": {"dopant": "Sr", "codopant": "Y", "share": 75}, "added_cations_1e14_per_cm2": {"Sr": 1.81, "Y": 5.44}, "method": "Learned potentials made this structure. NEP89 quenched the two films, and PET-MAD relaxed them, and then, with every mass set to 25 u, melted the middle of the stack at 5000 K, held it at 3200 K for 4.5 ps, cooled it to 1400 K in 9 ps and then to 100 K, and relaxed it. r²SCAN at 500 eV (PAW, Γ point, dipole correction) then relaxed it for up to 12 steps, towards 0.12 eV/Å. Atoms tagged 0 stayed where the potentials put them, and those tagged 2 moved as one body. The undoped stacks' and crystalline oxides' values were calculated beforehand in the DFT code, with the same PAW files. A threshold shift is the vacuum step of a blank, which is the same stack with a layer of HfO₂, less this stack's.", "check_against_measurements": "This method missed its check: for six elements, differences between mean shifts were 0.32 V off, where 0.25 was allowed and predicting no change gives 0.44. That supports a large change's direction, and not its size. The other quantities are unchecked. Measured with Sr alone, in other stacks: the most negative of five caps of unknown dose (Kirsch et al., Applied Physics Letters, 2008), whose shifts were 0.25 to 0.6 V in size (Sivasubramani et al., VLSI Symposium 2007). Measured with Y alone, in other stacks: −0.14 V for 0.1 nm of its oxide, and −0.22 V for 0.7 nm (Zheng et al., IEEE Transactions on Electron Devices, 2022).", "limits": "There is no silicon channel, gate metal or fixed charge, and the layer was put at the interface by hand. The potentials have no explicit long-range electrostatics. PET-MAD's energies favour large dipoles more than r²SCAN's do, so it probably exaggerates differences between layers. The slab's free faces can set its gap. The melt's height is fixed by an assumed volume for each oxide, which the added thickness mostly repeats.", "note": "This is one small glass. Its step scatters from glass to glass by 0.6 to 1.2 V, depending on the layer, so only the mean of many is a prediction. A state's shares are as the DFT code divides it among the atoms, and another division would give other shares.", "zero_of_the_shifts": "The blank only adds HfO₂ to HfO₂, which should shift nothing, yet its vacuum step lies 0.26 ± 0.05 V from that of the stack with no layer, for an unknown cause. So the zero of these shifts is unsure by about that much, and those from the blank were mostly more negative than the measured ones.", "threshold_shift_of_all_cells_V": {"mean": -0.587, "standard_error": 0.08, "cells": 128, "mean_from_the_stack_with_no_layer": -0.322}, "r2SCAN": {"vacuum_step_hafnia_less_silica_eV": -1.873, "slab_gap_eV": 3.682, "highest_filled_state_shares": {"Si": 0.01, "O": 0.95, "Hf": 0.0, "Y": 0.03, "Sr": 0.0}, "lowest_empty_state_shares": {"Si": 0.0, "O": 0.39, "Hf": 0.61, "Y": 0.0, "Sr": 0.0}, "threshold_shift_V": 0.469, "largest_force_left_eV_per_angstrom": 0.075, "dopants": {"Sr": {"effective_coordination_number": 5.64, "oxygen_bond_angstrom": 2.558, "share_of_its_oxygens_on_Si": 0.55, "share_of_its_oxygens_on_Hf": 0.45}, "Y": {"effective_coordination_number": 4.84, "oxygen_bond_angstrom": 2.249, "share_of_its_oxygens_on_Si": 0.5, "share_of_its_oxygens_on_Hf": 0.46}}, "Si_O_Si_bridges": 42, "oxygens_on_one_Si": 12, "O_O_bonds": 0}, "structure_from_the_learned_potentials": {"cell_angstrom": [10.5, 10.5, 29.0], "elements": "Si O Si O O Si Si O Si O O O O Si O Si O O O O Si O Si O O Si Si Si O O O O Si O O Si O O O Si O O O Si O Si O O O O O O O Si Si O O O O O O O Si Si Si O Si O O Si O O O Hf O O O Hf Hf O Hf O O O O O O O O O O Hf O O O Hf O O O Hf O O O O O Hf O O O Hf O Hf O Hf Hf O Hf O O O O O Hf Hf O Hf Hf O O O Hf O Hf Hf O O Hf O O O Hf O Hf Hf O Y O O O O Y O O Y Y Y Sr Y O O O Sr O", "tags": "0000110001101111111110100001111010101101010011010100110011100000000011001221112122121221222111111121221122212212212212111222111122122112212221111111111111111111111", "positions_angstrom": [[4.75, 7.036, 8.636], [2.42, 5.132, 5.89], [0.911, 1.338, 6.155], [9.968, 1.146, 5.386], [8.598, 0.673, 12.463], [7.419, 5.678, 9.322], [4.015, 5.354, 6.267], [6.361, 6.863, 8.846], [9.177, 10.267, 5.819], [10.146, 8.28, 9.659], [4.436, 2.269, 11.148], [8.077, 5.046, 7.988], [4.974, 0.622, 13.854], [3.643, 1.035, 10.389], [6.686, 4.704, 10.449], [1.366, 2.67, 11.33], [3.262, 4.48, 10.069], [2.137, 1.048, 14.217], [4.254, 0.9, 8.927], [2.086, 1.477, 10.487], [1.802, 4.675, 9.393], [4.184, 5.686, 7.876], [3.094, 8.556, 10.716], [8.884, 2.545, 8.1], [4.571, 6.675, 5.479], [6.017, 2.934, 6.242], [1.333, 4.062, 6.483], [9.228, 1.676, 11.371], [2.162, 8.743, 9.415], [7.685, 5.367, 12.76], [3.803, 10.009, 11.086], [9.097, 10.41, 7.459], [0.924, 7.63, 12.934], [2.568, 8.235, 5.498], [2.453, 3.402, 12.292], [8.727, 3.839, 7.127], [4.052, 2.726, 15.027], [6.662, 0.896, 9.976], [7.56, 3.459, 6.038], [9.106, 7.705, 10.792], [10.188, 4.301, 6.49], [8.616, 3.158, 11.2], [1.618, 2.688, 5.649], [0.97, 7.788, 8.851], [1.362, 6.226, 9.155], [3.656, 1.163, 14.708], [4.386, 8.223, 7.575], [1.056, 6.35, 13.898], [6.209, 0.022, 7.494], [9.657, 0.972, 9.958], [0.701, 8.116, 7.317], [10.209, 9.089, 5.298], [0.779, 3.839, 10.361], [3.849, 3.782, 11.424], [6.171, 10.5, 5.864], [0.667, 1.459, 7.754], [8.65, 6.298, 10.125], [4.605, 4.868, 12.272], [4.269, 7.478, 10.19], [5.818, 1.536, 5.403], [7.659, 10.104, 5.289], [1.819, 3.884, 8.005], [4.148, 8.184, 5.953], [5.887, 1.155, 8.604], [1.2, 8.951, 6.012], [4.926, 4.071, 5.85], [9.696, 1.158, 8.345], [5.078, 9.391, 5.363], [10.065, 7.307, 12.055], [7.386, 4.021, 11.857], [1.77, 10.483, 6.024], [5.759, 2.565, 7.813], [3.706, 5.772, 19.16], [4.383, 2.537, 23.287], [0.383, 9.541, 21.699], [9.671, 8.016, 19.1], [4.43, 7.783, 16.86], [5.922, 9.61, 19.587], [7.049, 7.787, 22.184], [1.888, 9.385, 18.105], [4.386, 6.036, 23.286], [3.24, 0.788, 23.709], [7.294, 7.574, 16.056], [5.682, 7.786, 23.657], [1.458, 4.326, 19.926], [0.385, 6.039, 21.698], [5.633, 9.54, 21.7], [9.766, 0.376, 16.072], [0.43, 4.287, 23.654], [8.159, 2.537, 21.895], [8.161, 6.038, 21.894], [2.683, 4.349, 18.117], [7.25, 9.59, 17.998], [1.564, 7.702, 20.061], [3.936, 2.931, 18.727], [5.477, 6.243, 19.733], [3.859, 0.282, 16.11], [1.548, 0.867, 20.004], [8.489, 4.287, 23.706], [0.124, 6.044, 19.404], [5.63, 2.538, 21.7], [3.241, 7.788, 23.708], [9.252, 2.754, 17.662], [4.468, 8.116, 19.578], [0.38, 2.536, 21.696], [9.635, 2.536, 23.283], [3.239, 4.288, 23.711], [5.112, 6.315, 14.348], [5.681, 4.286, 23.656], [9.637, 9.536, 23.287], [6.911, 0.8, 20.155], [9.634, 6.036, 23.284], [0.433, 0.788, 23.656], [7.912, 4.225, 18.08], [1.798, 4.288, 22.183], [2.911, 9.538, 21.896], [5.529, 6.097, 16.194], [5.633, 6.037, 21.699], [3.847, 5.017, 16.589], [6.582, 6.068, 18.096], [9.416, 4.311, 19.63], [8.491, 0.789, 23.711], [4.385, 9.538, 23.285], [7.048, 0.787, 22.185], [6.66, 2.956, 12.821], [0.466, 9.579, 19.563], [7.967, 7.613, 17.983], [6.547, 4.279, 19.923], [2.908, 2.538, 21.898], [2.912, 6.036, 21.897], [5.631, 2.33, 19.541], [5.681, 0.789, 23.658], [1.798, 0.787, 22.182], [2.945, 7.642, 18.294], [6.073, 8.713, 13.346], [8.16, 9.538, 21.903], [1.8, 7.787, 22.182], [4.61, 0.485, 19.095], [8.491, 7.785, 23.71], [0.432, 7.789, 23.655], [7.047, 4.287, 22.182], [6.781, 2.448, 17.951], [8.388, 0.883, 17.302], [0.099, 2.568, 19.344], [7.039, 0.771, 15.739], [5.934, 6.739, 12.4], [9.689, 0.59, 19.026], [7.775, 8.494, 11.232], [0.175, 1.985, 12.183], [9.163, 5.941, 17.694], [2.836, 0.947, 17.963], [6.982, 7.75, 19.995], [2.288, 7.885, 11.954], [6.604, 10.354, 11.974], [0.095, 0.436, 14.102], [5.71, 9.487, 15.389], [2.998, 4.917, 14.258], [6.218, 2.631, 14.898], [7.034, 4.507, 16.072], [1.484, 6.142, 17.894], [0.564, 8.966, 13.728], [9.025, 6.203, 14.647], [1.435, 2.719, 17.825]]}, "structure_after_r2SCAN": {"cell_angstrom": [10.5, 10.5, 29.0], "elements": "Si O Si O O Si Si O Si O O O O Si O Si O O O O Si O Si O O Si Si Si O O O O Si O O Si O O O Si O O O Si O Si O O O O O O O Si Si O O O O O O O Si Si Si O Si O O Si O O O Hf O O O Hf Hf O Hf O O O O O O O O O O Hf O O O Hf O O O Hf O O O O O Hf O O O Hf O Hf O Hf Hf O Hf O O O O O Hf Hf O Hf Hf O O O Hf O Hf Hf O O Hf O O O Hf O Hf Hf O Y O O O O Y O O Y Y Y Sr Y O O O Sr O", "tags": "0000110001101111111110100001111010101101010011010100110011100000000011001221112122121221222111111121221122212212212212111222111122122112212221111111111111111111111", "positions_angstrom": [[4.75, 7.036, 8.636], [2.42, 5.132, 5.89], [0.911, 1.338, 6.155], [9.968, 1.146, 5.386], [8.704, 0.704, 12.43], [7.439, 5.696, 9.294], [4.015, 5.354, 6.267], [6.361, 6.863, 8.846], [9.177, 10.267, 5.819], [10.171, 8.32, 9.657], [4.494, 2.292, 11.089], [8.077, 5.046, 7.988], [5.189, 0.786, 13.644], [3.663, 1.06, 10.374], [6.732, 4.697, 10.387], [1.442, 2.738, 11.326], [3.302, 4.496, 10.007], [2.347, 1.003, 13.915], [4.265, 0.884, 8.916], [2.117, 1.532, 10.471], [1.827, 4.696, 9.375], [4.184, 5.686, 7.876], [3.116, 8.594, 10.672], [8.884, 2.545, 8.1], [4.571, 6.675, 5.479], [6.017, 2.934, 6.242], [1.333, 4.062, 6.483], [9.307, 1.728, 11.349], [2.177, 8.752, 9.379], [7.777, 5.444, 12.625], [3.799, 10.039, 11.067], [9.097, 10.41, 7.459], [0.992, 7.618, 12.873], [2.568, 8.235, 5.498], [2.558, 3.465, 12.252], [8.727, 3.839, 7.127], [4.12, 2.766, 14.935], [6.711, 0.939, 9.944], [7.56, 3.459, 6.038], [9.135, 7.722, 10.767], [10.188, 4.301, 6.49], [8.68, 3.193, 11.144], [1.618, 2.688, 5.649], [0.97, 7.788, 8.851], [1.374, 6.24, 9.15], [3.831, 1.212, 14.47], [4.386, 8.223, 7.575], [1.171, 6.31, 13.779], [6.209, 0.022, 7.494], [9.715, 0.985, 9.956], [0.701, 8.116, 7.317], [10.209, 9.089, 5.298], [0.818, 3.901, 10.38], [3.94, 3.821, 11.345], [6.171, 10.5, 5.864], [0.667, 1.459, 7.754], [8.674, 6.332, 10.077], [4.728, 4.925, 12.134], [4.294, 7.51, 10.175], [5.818, 1.536, 5.403], [7.659, 10.104, 5.289], [1.819, 3.884, 8.005], [4.148, 8.184, 5.953], [5.887, 1.155, 8.604], [1.2, 8.951, 6.012], [4.926, 4.071, 5.85], [9.696, 1.158, 8.345], [5.078, 9.391, 5.363], [10.106, 7.318, 12.023], [7.456, 4.075, 11.791], [1.77, 10.483, 6.024], [5.759, 2.565, 7.813], [3.986, 6.039, 18.85], [4.71, 2.803, 22.935], [0.709, 9.806, 21.346], [9.989, 8.267, 18.756], [4.72, 7.966, 16.56], [6.21, 9.869, 19.254], [7.376, 8.053, 21.832], [2.186, 9.645, 17.777], [4.712, 6.301, 22.934], [3.566, 1.053, 23.357], [7.544, 7.786, 15.764], [6.009, 8.051, 23.304], [1.768, 4.592, 19.612], [0.712, 6.305, 21.346], [5.96, 9.805, 21.348], [10.008, 0.517, 15.913], [0.757, 4.552, 23.301], [8.486, 2.803, 21.543], [8.488, 6.303, 21.541], [2.979, 4.584, 17.837], [7.521, 9.805, 17.679], [1.876, 7.957, 19.719], [4.173, 3.166, 18.525], [5.757, 6.518, 19.396], [4.068, 0.312, 15.852], [1.867, 1.126, 19.656], [8.816, 4.553, 23.354], [0.437, 6.303, 19.063], [5.957, 2.804, 21.348], [3.568, 8.054, 23.356], [9.499, 2.964, 17.411], [4.768, 8.379, 19.238], [0.706, 2.802, 21.344], [9.961, 2.802, 22.931], [3.565, 4.554, 23.359], [5.285, 6.421, 14.103], [6.007, 4.552, 23.304], [9.964, 9.802, 22.935], [7.228, 1.068, 19.787], [9.961, 6.302, 22.932], [0.76, 1.054, 23.303], [8.209, 4.481, 17.794], [2.125, 4.553, 21.83], [3.238, 9.804, 21.544], [5.836, 6.292, 15.898], [5.96, 6.302, 21.347], [4.237, 5.138, 16.348], [6.895, 6.31, 17.8], [9.736, 4.576, 19.318], [8.818, 1.055, 23.359], [4.712, 9.803, 22.933], [7.375, 1.053, 21.833], [6.751, 3.026, 12.778], [0.767, 9.837, 19.218], [8.271, 7.85, 17.666], [6.876, 4.52, 19.59], [3.235, 2.804, 21.546], [3.239, 6.302, 21.544], [5.921, 2.587, 19.202], [6.008, 1.055, 23.306], [2.124, 1.052, 21.829], [3.225, 7.897, 17.958], [6.091, 8.82, 13.202], [8.487, 9.803, 21.55], [2.126, 8.053, 21.83], [4.942, 0.746, 18.697], [8.818, 8.05, 23.358], [0.759, 8.054, 23.302], [7.374, 4.553, 21.83], [6.986, 2.745, 17.552], [8.611, 1.104, 17.066], [0.39, 2.806, 19.036], [7.275, 0.962, 15.516], [6.091, 6.885, 12.183], [9.969, 0.841, 18.784], [7.807, 8.501, 11.209], [0.24, 2.072, 12.173], [9.461, 6.176, 17.379], [3.12, 1.213, 17.632], [7.288, 8.013, 19.66], [2.322, 7.912, 11.904], [6.658, 10.508, 11.944], [0.276, 0.431, 13.943], [5.939, 9.625, 15.21], [3.197, 5.045, 14.106], [6.334, 2.81, 14.862], [7.36, 4.752, 15.784], [1.792, 6.382, 17.546], [0.624, 8.905, 13.742], [9.195, 6.25, 14.448], [1.699, 2.983, 17.501]]}, "run_times": ["melt and quench of 2 cells with the learned potential PET-MAD, 64 runs (163 atoms): 2,223 to 6,086 s each on 4 vCPUs (AMD EPYC, Intel Xeon).", "r²SCAN relaxation, 128 runs (163 atoms): 107 to 1,267 s each on 16 vCPUs (AMD EPYC, Intel Xeon).", "HSE06 single point, 4 runs (163 atoms): 440 to 743 s each on 16 vCPUs (AMD EPYC)."]}